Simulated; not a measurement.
{"formula": "Nb2SnC", "space_group": "P6_3/mmc", "property": "the elastic constants, and the bulk, shear and Young's moduli, in a hybrid", "method": {"name": "small strains in a hybrid, starting from the crystal as relaxed in r²SCAN0", "program": "dft", "run_in": "r²SCAN0", "as_run": ["The DFT code strained the relaxed crystal in r²SCAN0. Its stresses are corrected for a coarse k-mesh by runs of r²SCAN. r²SCAN has next to no gap there, so a second coarse mesh checks that correction. With unscreened exchange a metal's shear constants may be further off."], "in_general": "The crystal is strained slightly along each independent direction, in the hybrid that relaxed it and its own magnetic order. Each cell's atoms are relaxed on a coarse k-mesh, and r²SCAN's change of stress on a fine one corrects for that, except in a magnetic or correlated insulator, or where a strain nearly closes r²SCAN's gap. The moduli are Hill's means at 0 K. The DFT code relaxes the crystal and each strained cell's atoms, and gives the stresses. Our own scripts combine them and fit the constants.", "caveats": ["Those differ slightly, which adds to the error of any difference between the runs, and can by itself fail a check."]}, "notes": ["The DFT code strained the relaxed crystal in r²SCAN0. Its stresses are corrected for a coarse k-mesh by runs of r²SCAN. r²SCAN has next to no gap there, so a second coarse mesh checks that correction. With unscreened exchange a metal's shear constants may be further off."], "structure": {"cell": {"a": 3.246, "c": 13.654}, "sites": [["Nb", "4f", "1/3", "2/3", 0.5827], ["Sn", "2c", "1/3", "2/3", 0.25], ["C", "2a", 0, 0, 0]], "relaxed_in": "r²SCAN0", "starting_structure": "a calculated one from the Materials Project"}, "values": {"bulk_modulus_in_GPa": 191, "shear_modulus_in_GPa": 103, "Young's_modulus_in_GPa": 261}, "notes_on_the_results": {"notes": ["Elastic constants in GPa (atoms relaxed under strains of about 2%, x along a and y in the plane of a and b): C₁₁ = 301, C₁₂ = 116, C₁₃ = 144, C₃₃ = 308, C₄₄ = 132.", "A polycrystal, by Hill's mean: bulk modulus 191 GPa, shear modulus 103 GPa, Young's modulus 261 GPa, Poisson's ratio 0.27.", "With 243 k-points on the coarse mesh in place of 128, the bulk and shear moduli are 190 and 93.8 GPa, and single strains' stiffnesses move by up to 27%.", "Held at r²SCAN0's lattice and not its own, and with its atoms relaxed, r²SCAN gives a bulk modulus of 190 GPa and a shear modulus of 89.8 GPa."], "on_the_method": {"caveats": ["With 243 k-points on the coarse mesh in place of 128, the bulk and shear moduli are 190 and 93.8 GPa, and single strains' stiffnesses move by up to 27%."]}}, "run_times": {"this_calculation": ["r²SCAN relaxation in a fixed cell for the elastic constants, 5 runs (8 atoms, 2,205 k-points): from 11 s (3 steps) to 83 s (6 steps) on 16 vCPUs (AMD EPYC), summing to 3.3 min.", "r²SCAN0 relaxation in a fixed cell for the elastic constants, 4 runs (8 atoms, 128 k-points): from 56 s (4 steps) to 6.9 min (5 steps) on 16 vCPUs, summing to 16 min.", "r²SCAN single point for the elastic constants, 8 runs (8 atoms): from 4 s (128 k-points) to 8 s (243 k-points) on 4 vCPUs, summing to 43 s.", "r²SCAN single point for the elastic constants, 2 runs (8 atoms, 2,205 k-points): 11 s each on 4 vCPUs (AMD EPYC).", "r²SCAN single point for the elastic constants, 2 runs (8 atoms, 2,205 k-points): 11 to 13 s each on 16 vCPUs (AMD EPYC).", "r²SCAN0 single point for the elastic constants, 4 runs (8 atoms, 243 k-points): 36 s to 2.2 min each on 16 vCPUs, summing to 5.5 min.", "Together these used 6.8 vCPU-hours."]}}